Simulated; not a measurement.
{"formula": "Sc4CCl5", "space_group": "C2/m", "property": "Bader charges", "method": {"name": "r²SCAN, with Bader's analysis of the density", "program": "our DFT code", "known_error": "In our tests on over 100 crystals, our DFT code's and VASP's mean charges of an element differed by 0.01 e in the median, and by about 0.3 e at most, in perchlorates, where our DFT code's match a calculation with all the electrons."}, "notes": ["Sites are numbered by element in the order of the structure's list, and are given only where an element's atoms differ by 0.05 e or more.", "A Bader charge is not an oxidation state: in a salt it's usually smaller, and in an alloy it also counts how the atoms share the space.", "Our own script averages the atoms' charges, and gives any maximum of the density on a bond between two like atoms of a non-metal or metalloid to those atoms.", "Electrons between the atoms, as in an electride, count as an atom's unless the density has a maximum there."], "structure": {"cell": {"a": 15.986, "b": 3.498, "c": 7.276, "beta": 103.39}, "sites": [["Sc", "4i", 0.1413, 0, 0.0763], ["Sc", "4i", 0.4998, 0, 0.206], ["C", "2a", 0, 0, 0], ["Cl", "2c", 0, 0, 0.5], ["Cl", "4i", 0.33, 0, 0.1633], ["Cl", "4i", 0.3354, 0, 0.6643]], "relaxed_in": "r²SCAN", "starting_structure": "a calculated one, made by putting other elements into a structure from the Materials Project or the Crystallography Open Database and relaxing it with the learned potential PET-OMat"}, "values": {"mean_charges_e": {"Sc": 1.63, "C": -2.47, "Cl": -0.81}, "charges_of_unlike_sites_e": {"Cl1": -0.83, "Cl2": -0.82, "Cl3": -0.78}, "mean_basin_volumes_Å3": {"Sc": 10.8, "C": 18.8, "Cl": 27.1}}, "ground_state": {"method": "r²SCAN", "program": "our DFT code", "energy_above_hull_meV_per_atom": 0, "magnetic_order": "none"}, "run_times": {"this_property": ["Our DFT code, r²SCAN single point with Bader charges (10 atoms, 525 k-points): 13 s on 16 vCPUs (Intel Xeon)."]}}